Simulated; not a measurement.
{"formula": "Fe2NiRh", "space_group": "Cmmm", "property": "magnetic ground state among collinear orders", "method": {"name": "r²SCAN", "program": "dft", "known_error": "On metals of V to Ni other than oxides and halides in our tests, it told rightly whether a magnet has a net moment or is an antiferromagnet in 82 of 96, made strong magnets' net moments 14% too large on average, and gave moments to 13 of 22 that have no magnetic order. Its competing phases and elements may have used any of our builds. Put on one zero, their energies agreed within 0.13 meV per atom in nine of ten, but about one magnetic run in fifty ended in another state."}, "notes": ["The moments are spins alone, and a site's is that within a sphere whose radius is about 0.4 of its atom's shortest bond.", "Moments that are too large can reverse the polarisation's sign, as they do in iron.", "r²SCAN puts the magnetic metals Cr, Fe and Co too low in energy beside many of their compounds, so one that has been made can seem unstable, most of all where that element is among its competing phases.", "In our tests r²SCAN made most magnetic metals' net moments too large, a few by over half. A weak moment can be several times too large, and even a large one may not be real."], "caution": "Some of these results are doubtful; see the notes after them.", "values": {"magnetic_order": "ferromagnetic", "kind_of_order_is_decided_in_this_method": true, "net_moment_μB_per_formula_unit": 7.92, "magnetisation_T": 1.84, "site_moments_μB": {"Fe": 3.25, "Ni": 0.89, "Rh": 0.83}, "spin_polarisation_at_fermi_level_percent": -67, "list_of_orders": [{"order": "parallel spins", "energy_meV_per_magnetic_atom": 0}, {"order": "spins opposed in none of the Fe–Fe pairs at 2.72 Å, half at 2.77 Å and none at 3.33 Å", "energy_meV_per_magnetic_atom": 51}, {"order": "spins opposed in none of the Fe–Fe pairs at 2.72 Å, all at 2.77 Å and none at 3.33 Å", "energy_meV_per_magnetic_atom": 65}, {"order": "spins opposed in all of the Fe–Fe pairs at 2.72 Å, none at 2.77 Å and none at 3.33 Å", "energy_meV_per_magnetic_atom": 70}]}, "structure": {"cell": {"a": 5.423, "b": 6.683, "c": 2.764}, "sites": [["Fe", "4e", 0.25, 0.25, 0], ["Ni", "2c", 0.5, 0, 0.5], ["Rh", "2d", 0, 0, 0.5]], "relaxed_in": "r²SCAN", "starting_structure": "a calculated one from the Alexandria database"}, "ground_state": {"method": "r²SCAN", "program": "dft", "energy_above_hull_meV_per_atom": 89}, "notes_on_the_results": {"notes": ["By their coarse meshes of k-points, the list's energies can be several meV off.", "The polarisation is averaged over about 0.1 eV, and is negative since it favours the minority spin.", "This is the lowest state found from 17 collinear starts. The list's distances and energies, per Fe or Ni atom, are from rougher runs with fewer k-points, on the structure relaxed from parallel spins. With the two compared states relaxed and with the full k-points, the best other state of short period (spins opposed in all of the pairs at 2.72 Å, none at 2.77 Å and none at 3.33 Å) lies 62 meV per Fe or Ni atom higher. An order that turns over less often, as with two layers up and two down, or unevenly, as with one spin in four, lies closer to parallel spins, at +51 meV per Fe or Ni atom in the rougher runs, but isn't counted as the best other state. The list leaves out further states, from +82 up.", "The ground state leaves out spin–orbit coupling, which is strong on Rh, and can change or remove the moments, and with them the order and any gap."]}}